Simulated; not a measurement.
{"formula": "YMgPdGa", "space_group": "F-43m", "property": "plasma frequency and Fermi velocity", "method": {"name": "r²SCAN", "program": "The DFT code and BoltzTraP2 26.3.1", "known_error": "In our tests on 28 metals, its plasma frequencies missed the measured ones by 13% in the median and were mostly too high, most of all in the magnets Fe and FeSn, at 1.7 and 2.6 times the measured."}, "notes": ["BoltzTraP2 interpolated the bands from 104 irreducible k-points. The sums over the Fermi surface are at 300 K, without spin–orbit coupling. The plasma frequency is Drude's, unscreened. All electrons are taken to have one mean free path λ, which isn't calculated. Correlations that make electrons heavier are left out."], "values": {"plasma_frequency_eV": 5.67, "rms_fermi_velocity_1e5_m_per_s": 6.84, "resistivity_times_mean_free_path_1e-16_ohm_m2": 11.5}, "structure": {"cell": {"a": 6.781}, "sites": [["Y", "4a", 0, 0, 0], ["Mg", "4b", 0.5, 0.5, 0.5], ["Pd", "4c", 0.25, 0.25, 0.25], ["Ga", "4d", 0.75, 0.75, 0.75]], "relaxed_in": "r²SCAN", "starting_structure": "a calculated one from the Alexandria database"}, "ground_state": {"method": "r²SCAN", "program": "dft", "energy_above_hull_meV_per_atom": 97, "magnetic_order": "none"}, "notes_on_the_results": {"notes": ["On their own k-mesh, these sums have 0.51 states per eV and atom at the Fermi level."]}, "run_times": {"this_property": ["r²SCAN single point with band energies, 3 runs (4 atoms, 8×8×8 k-mesh): from 12 s (bands at 45 k-points) to 22 s (bands at 320 k-points) on 4 vCPUs (Intel Xeon), summing to 50 s.", "BoltzTraP2, band interpolation and Boltzmann transport, 2 runs (4 atoms, 3 bands): 7 s (45 irreducible k-points) and 10 s (104 irreducible k-points) on 4 vCPUs (Intel Xeon).", "Together these used 4.5 vCPU-minutes."]}}